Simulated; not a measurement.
{"formula": "EuF2", "space_group": "Fm-3m", "property": "the elastic constants, and the bulk, shear and Young's moduli", "method": {"name": "small strains, starting from the crystal as relaxed in BEEF-vdW", "program": "VASP 6.6.1", "run_in": "BEEF-vdW", "as_run": ["VASP strained the relaxed crystal, in BEEF-vdW."], "in_general": "The cell is strained slightly along each independent direction, its atoms are relaxed, and the elastic constants are read from the stresses, in the ground state's own method and magnetic order. The moduli are Hill's means for a dense polycrystal at 0 K. They say how a perfect crystal gives at first, and nothing of when it yields or breaks. Our DFT code, VASP or ABINIT gives the forces and stresses, and our own scripts fit the constants to them. Outside our DFT code they also relax the atoms, and they correct VASP's stress for its cutoff."}, "notes": ["VASP strained the relaxed crystal, in BEEF-vdW."], "values": {"bulk_modulus_in_GPa": 58, "shear_modulus_in_GPa": 28, "Young's_modulus_in_GPa": 72}, "structure": {"cell": {"a": 5.956}, "sites": [["Eu", "4a", 0, 0, 0], ["F", "8c", 0.25, 0.25, 0.25]], "relaxed_in": "BEEF-vdW", "starting_structure": "a measured one from the Crystallography Open Database"}, "notes_on_the_results": {"notes": ["Elastic constants in GPa (atoms relaxed under strains of about 1%): C₁₁ = 103, C₁₂ = 35.6, C₄₄ = 24.4.", "A polycrystal, by Hill's mean: bulk modulus 58.1 GPa, shear modulus 27.8 GPa, Young's modulus 72.0 GPa, Poisson's ratio 0.29."]}, "run_times": {"this_calculation": ["The learned potential PET-OMat, finite-difference Hessian to precondition DFT's relaxation, 3 runs (3 atoms): 1 to 11 s each on 4 vCPUs (Intel Xeon), summing to 19 s.", "VASP, BEEF-vdW relaxation in a fixed cell for the elastic constants, 3 runs (3 atoms, 18×18×18 k-mesh, spin-polarised): from 2.7 min (1 step) to 16 min (3 steps) on 16 vCPUs, summing to 30 min.", "Together these used 8.0 vCPU-hours."]}}